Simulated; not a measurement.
{"formula": "Y2O(CN2)2", "space_group": "C2/c", "property": "spin–orbit splittings at the band edges", "method": {"name": "r²SCAN with spin–orbit coupling", "program": "dft", "known_error": "In our tests on 11 semiconductors with no atom heavier than tellurium, r²SCAN's split-off energies were typically 5% under the measured ones (in Carrier and Wei, arXiv:cond-mat/0403409), while its gaps are usually too narrow, and its spin splittings have had only one test against measurement (Sakano et al., arXiv:1205.3005)."}, "notes": ["The bands, and so the gap, were made self-consistent with spin–orbit coupling, with no atom moved.", "The crystal has an inversion, which with time reversal keeps every level twofold, so no band's spins are split.", "Coordinates of k are in the reciprocal axes of the conventional cell.", "The remaining notes are on the crystal's structure and ground state.", "The gap in r²SCAN is typically 20 to 30% too narrow, by our tests."], "structure": {"cell": {"a": 12.813, "b": 5.879, "c": 5.833, "beta": 104.06}, "sites": [["Y", "8f", 0.0994, 0.2126, 0.0754], ["C", "8f", 0.1537, 0.2782, 0.6091], ["O", "4e", 0, 0.9694, 0.25], ["N", "8f", 0.0927, 0.3904, 0.4553], ["N", "8f", 0.2096, 0.1583, 0.7619]], "relaxed_in": "r²SCAN", "starting_structure": "a guess, made by putting other elements into another crystal's structure, and relaxing or resizing it with learned potentials"}, "values": {"r²SCAN_gap_without_the_coupling_eV": 3.91, "r²SCAN_gap_with_the_coupling_eV": 3.91, "valence_top_at": "near k = (1.08, 0, −0.42)", "conduction_bottom_at": "near k = (0.25, 0, −0.34)", "valence_spin_splitting_meV": 0, "valence_spin_splitting_coefficient_α_eV_Å": 0, "conduction_spin_splitting_meV": 0, "conduction_spin_splitting_coefficient_α_eV_Å": 0}, "ground_state": {"method": "r²SCAN", "program": "dft", "energy_above_hull_meV_per_atom": 46, "magnetic_order": "none"}, "notes_on_the_results": {"notes": ["Without the coupling, neither edge is a threefold level that lies clear of the other bands, so no split-off energy is given."]}, "run_times": {"this_property": ["r²SCAN+SOC single point with band energies (18 atoms, 48 k-points, with a search for the band edges over many further k-points): 16 s on 16 vCPUs (AMD EPYC)."]}}